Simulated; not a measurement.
{"formula": "V6WRh", "space_group": "Cmmm", "property": "plasma frequency and Fermi velocity", "method": {"name": "r²SCAN", "program": "The DFT code and BoltzTraP2 26.3.1", "known_error": "In our tests on 28 metals, its plasma frequencies missed the measured ones by 13% in the median and were mostly too high, most of all in the magnets Fe and FeSn, at 1.7 and 2.6 times the measured."}, "notes": ["BoltzTraP2 interpolated the bands from 768 irreducible k-points. The sums over the Fermi surface are at 300 K, without spin–orbit coupling. The plasma frequency is Drude's, unscreened. All electrons are taken to have one mean free path λ, which isn't calculated. Correlations that make electrons heavier are left out."], "values": {"plasma_frequency_eV": 5.13, "rms_fermi_velocity_1e5_m_per_s": 4.2, "resistivity_times_mean_free_path_1e-16_ohm_m2": 8.63, "lowest_plasma_frequency_eV": 4.94, "highest_plasma_frequency_eV": 5.46, "resistivity_times_mean_free_path_along_best_axis_1e-16_ohm_m2": 8.19, "resistivity_times_mean_free_path_along_worst_axis_1e-16_ohm_m2": 9.27}, "structure": {"cell": {"a": 6.008, "b": 8.528, "c": 4.226}, "sites": [["V", "4e", 0.25, 0.25, 0], ["V", "4h", 0.2462, 0, 0.5], ["V", "4j", 0, 0.249, 0.5], ["W", "2a", 0, 0, 0], ["Rh", "2b", 0.5, 0, 0]], "relaxed_in": "r²SCAN", "starting_structure": "a calculated one from the Alexandria database"}, "ground_state": {"method": "r²SCAN", "program": "dft", "energy_above_hull_meV_per_atom": 18, "magnetic_order": "none"}, "notes_on_the_results": {"notes": ["The plasma frequency is 5.46 eV along a, 4.96 along b and 4.94 along c, with a root mean square of 5.13. On their own k-mesh, these sums have 0.77 states per eV and atom at the Fermi level.", "The resistivity times λ is 8.19 × 10⁻¹⁶ Ω m² along a, 8.49 along b and 9.27 along c, with a harmonic mean of 8.63."]}, "run_times": {"this_property": ["r²SCAN single point with band energies (8 atoms, 420 k-points, bands at 120 k-points): 19 s on 4 vCPUs (AMD EPYC).", "r²SCAN single point with band energies, 4 runs (8 atoms, 420 k-points): from 7 s (bands at 324 k-points) to 14 s (bands at 768 k-points) on 16 vCPUs (AMD EPYC), summing to 39 s.", "BoltzTraP2, band interpolation and Boltzmann transport, 3 runs (8 atoms, 8 bands): from 5 s (120 irreducible k-points) to 9 s (768 irreducible k-points) on 4 vCPUs (AMD EPYC), summing to 21 s.", "Together these used 13 vCPU-minutes."]}}